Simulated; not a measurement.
{"formula": "FeTiTe", "space_group": "F-43m", "property": "refractive index and optical absorption", "method": {"name": "r²SCAN by independent particles, moved to HSE06's gap, without excitons, local fields, phonons or spin–orbit coupling", "program": "dft", "known_error": "In our tests on 54 crystals with direct gaps over 1.2 eV, it missed the refractive index measured below the gap by 3% on average, while Abbe numbers were about a quarter too high, and absorption near the edge was often only half the measured."}, "notes": ["If p, d or f levels of Te form a band edge, spin–orbit coupling mixes them, which can brighten a weak or forbidden transition, though not one that parity forbids.", "The onsets share the error of HSE06's gap. In our tests on eight compounds of Cr, Fe, Co or Ni without moments, HSE06's gap was always wider than the measured one, by 0.5 to 2.3 eV, about as much as it lay above plain r²SCAN's.", "The remaining notes are on the crystal's structure and ground state.", "The gap in r²SCAN is typically 20 to 30% too narrow, by our tests.", "r²SCAN puts the magnetic metals Cr, Fe and Co too low in energy beside many of their compounds, so this crystal's energy above the hull may be too high."], "caution": "Some of these results are doubtful; see the notes after them.", "values": {"refractive_index_at_long_wavelengths": 3.94, "electronic_permittivity": 15.5, "refractive_index_at_589_nm": 4.69, "abbe_number": null, "onset_of_direct_absorption_at_1_per_μm_eV": 2.64, "onset_above_band_gap_eV": 0.61, "onset_of_direct_absorption_at_10_per_μm_eV": 2.86, "direct_absorption_at_589_nm_per_μm": 0, "efficiency_of_an_ideal_solar_cell_0.5_μm_thick_by_direct_absorption_percent": 7.1}, "structure": {"cell": {"a": 5.844}, "sites": [["Fe", "4a", 0, 0, 0], ["Ti", "4c", 0.25, 0.25, 0.25], ["Te", "4d", 0.75, 0.75, 0.75]], "relaxed_in": "r²SCAN", "starting_structure": "a calculated one from the Materials Project"}, "ground_state": {"method": "r²SCAN", "program": "dft", "energy_above_hull_meV_per_atom": 150, "magnetic_order": "none"}, "notes_on_the_results": {"notes": ["Every transition is moved up by 0.89 eV, which makes the least direct gap 2.63 eV, as in HSE06. The band gap in HSE06 is 2.03 eV, and without phonons nothing is absorbed between the two.", "The transition across r²SCAN's least direct gap, at X, is weak: its Kane energy 2|p|²/m is 0.68 eV, as a mean over polarisations. The first transition at that point whose mean Kane energy is 1 eV or more lies 1.55 eV higher.", "Up to 10 eV, the mean ε₂, smoothed, has 5 peaks, of which the lowest in energy and the most prominent are 44 at 3.3 eV, 27 at 4.0 eV, 11 at 7.4 eV and 8.0 at 9.6 eV.", "The index rises by 1.0130 from 656 to 486 nm, for an Abbe number of 3.7, which doesn't count, since the crystal absorbs at or near those wavelengths.", "Sunlight (AM1.5G) offers 13.9 mA/cm² above the band gap of 2.03 eV, of which a film 500 nm thick on a mirror, with no reflection at its front, absorbs 4.5 by direct transitions. With only the radiative loss of a perfect absorber with that gap, a film's efficiency would be 7.1%. With so indirect a gap a real film also absorbs with a phonon's help, as silicon does, and could be far more efficient."]}, "run_times": {"this_property": ["HSE06 single point with band energies (3 atoms, 7×7×7 k-mesh, bands at 6 k-points): 13 s on 16 vCPUs (AMD EPYC).", "r²SCAN single point with independent-particle optics, 2 runs (3 atoms, 7×7×7 k-mesh): 6 s (1 k-point for the optics, 16 empty bands) and 14 s (21 empty bands) on 4 vCPUs (AMD EPYC).", "Together these used 4.8 vCPU-minutes."]}}